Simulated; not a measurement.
{"formula": "RbAg3GeS4", "space_group": "P2_1/m", "property": "Bader charges", "method": {"name": "r²SCAN+rVV10, with Bader's analysis of the density", "program": "our DFT code", "known_error": "In our tests on over 100 crystals, our DFT code's and VASP's mean charges of an element differed by 0.01 e in the median, and by about 0.3 e at most, in perchlorates, where our DFT code's match a calculation with all the electrons."}, "notes": ["Sites are numbered by element in the order of the structure's list, and are given only where an element's atoms differ by 0.05 e or more.", "A Bader charge is not an oxidation state: in a salt it's usually smaller, and in an alloy it also counts how the atoms share the space.", "Our own script averages the atoms' charges, and gives any maximum of the density on a bond between two like atoms of a non-metal or metalloid to those atoms.", "The remaining notes are on the crystal's structure and ground state.", "r²SCAN+rVV10 puts Cu's and Ag's filled d levels too high, so such a compound's gap is typically 0.6 to 1.1 eV too narrow, and can close."], "structure": {"cell": {"a": 6.309, "b": 7.274, "c": 9.978, "beta": 105.23}, "sites": [["Rb", "2e", 0.1567, 0.25, 0.3528], ["Ag", "2e", 0.5692, 0.25, 0.6966], ["Ag", "4f", 0.3084, 0.5493, 0.0442], ["Ge", "2e", 0.129, 0.25, 0.7758], ["S", "2e", 0.0414, 0.25, 0.982], ["S", "2e", 0.8609, 0.25, 0.5858], ["S", "4f", 0.3318, -0.0027, 0.7737]], "relaxed_in": "r²SCAN+rVV10", "starting_structure": "a calculated one from the Open Quantum Materials Database"}, "values": {"mean_charges_e": {"Rb": 0.86, "Ag": 0.36, "Ge": 1.4, "S": -0.83}, "charges_of_unlike_sites_e": {"Ag1": 0.31, "Ag2": 0.38, "S1": -0.84, "S2": -0.87, "S3": -0.81}, "mean_basin_volumes_Å3": {"Rb": 30.2, "Ag": 21.2, "Ge": 12.5, "S": 28.6}}, "ground_state": {"method": "r²SCAN+rVV10", "program": "our DFT code", "energy_above_hull_meV_per_atom": 52, "magnetic_order": "none"}, "run_times": {"this_property": ["Our DFT code, r²SCAN+rVV10 single point with Bader charges (18 atoms, 90 k-points): 20 s on 16 vCPUs (Intel Xeon)."]}}